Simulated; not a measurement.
{"formula": "BaCuF6", "space_group": "P-1", "property": "Bader charges", "method": {"name": "r²SCAN, with Bader's analysis of the density", "program": "our DFT code", "known_error": "In our tests on over 100 crystals, our DFT code's and VASP's mean charges of an element differed by 0.01 e in the median, and by about 0.3 e at most, in perchlorates, where our DFT code's match a calculation with all the electrons."}, "notes": ["Sites are numbered by element in the order of the structure's list, and are given only where an element's atoms differ by 0.05 e or more.", "A Bader charge is not an oxidation state: in a salt it's usually smaller, and in an alloy it also counts how the atoms share the space.", "Our own script averages the atoms' charges, and gives any maximum of the density on a bond between two like atoms of a non-metal or metalloid to those atoms.", "The remaining notes are on the crystal's structure and ground state.", "r²SCAN can choose the wrong magnetic order, or give one to a crystal that really has none."], "caution": "The crystal's structure or ground state is in some doubt; see the notes after the results.", "structure": {"cell": {"a": 4.655, "b": 4.839, "c": 4.952, "alpha": 97.47, "beta": 98.89, "gamma": 98.61}, "sites": [["Ba", "1a", 0, 0, 0], ["Cu", "1h", 0.5, 0.5, 0.5], ["F", "2i", 0.185, 0.5669, 0.282], ["F", "2i", 0.2782, 0.1919, 0.5661], ["F", "2i", 0.4235, 0.731, 0.8158]], "relaxed_in": "r²SCAN", "starting_structure": "a calculated one from the Open Quantum Materials Database"}, "values": {"mean_charges_e": {"Ba": 1.79, "Cu": 1.83, "F": -0.6}, "charges_of_unlike_sites_e": {"F1": -0.58, "F2": -0.57, "F3": -0.66}, "mean_basin_volumes_Å3": {"Ba": 22.7, "Cu": 6.3, "F": 13.1}}, "ground_state": {"method": "r²SCAN", "program": "our DFT code", "energy_above_hull_meV_per_atom": 2, "magnetic_order": "antiferromagnetic"}, "notes_on_the_results": {"notes": ["The remaining notes are on the crystal's structure and ground state.", "Without a U, the gap in r²SCAN of a compound with moments on an open d shell can be several times too narrow."]}, "run_times": {"this_property": ["Our DFT code, r²SCAN single point with Bader charges (16 atoms, 192 k-points, spin-polarised): 30 s on 16 vCPUs (AMD EPYC)."]}}